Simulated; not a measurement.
{"formula": "Hf2Ni9Te", "space_group": "P4/mmm", "property": "relaxed structure and formation energy", "method": {"name": "r²SCAN", "program": "dft", "known_error": "On magnetic metals in our tests, it missed measured formation enthalpies by 0.08 eV per atom and volumes by 2% on average. Its competing phases and elements may have used any of our builds. Put on one zero, their energies agreed within 0.13 meV per atom in nine of ten, but about one magnetic run in fifty ended in another state."}, "notes": ["A learned potential took the relaxation's first steps, and DFT finished it. No distortion of lower symmetry was looked for, except any that an order of spins or orbitals brings, so the crystal may be unstable against one.", "The values with spin–orbit coupling rest on a further run, with no atom moved and the spins started along c. All the others leave it out.", "The hull is built from a list of measured and predicted phases of these elements, in the same method. Most of those were relaxed by a learned potential and then loosely by DFT, which in a few left the potential's cell as it was.", "In our tests the cohesive energies of 22 transition metals missed by 0.4 eV per atom on average, and a compound carries its elements' errors in proportion.", "The states at the Fermi level are averaged over about 0.1 eV.", "A label such as Ni1 counts that element's sites, in the structure's order.", "Our list of phases has no other structure of this formula, so none was compared."], "caution": "Some of these results are doubtful; see the notes after them.", "structure": {"cell": {"a": 3.695, "c": 11.151}, "sites": [["Hf", "2g", 0, 0, 0.3349], ["Ni", "1c", 0.5, 0.5, 0], ["Ni", "2e", 0, 0.5, 0.5], ["Ni", "2h", 0.5, 0.5, 0.3343], ["Ni", "4i", 0, 0.5, 0.17], ["Te", "1a", 0, 0, 0]], "relaxed_in": "r²SCAN", "before_relaxation": {"source": "a calculated one from the Alexandria database", "space_group": "P4/mmm", "cell": {"a": 3.731, "c": 11.254}, "sites": [["Hf", "2g", 0, 0, 0.3349], ["Ni", "1c", 0.5, 0.5, 0], ["Ni", "2e", 0, 0.5, 0.5], ["Ni", "2h", 0.5, 0.5, 0.3341], ["Ni", "4i", 0, 0.5, 0.1704], ["Te", "1a", 0, 0, 0]]}}, "values": {"formation_energy_eV_per_atom": -0.288, "energy_above_hull_meV_per_atom": 100, "cohesive_energy_eV_per_atom": 5.03, "band_gap_eV": 0.0, "states_at_fermi_level_per_eV_per_atom": 0.37, "unenhanced_sommerfeld_coefficient_mJ_per_K2_per_mol_of_atoms": 0.87, "density_g_per_cm3": 11.05, "volume_Å3_per_atom": 12.68, "magnetic_order": "antiferromagnetic", "kind_of_order_is_decided_in_this_method": true, "net_moment_μB_per_formula_unit": 0.0, "formation_energy_with_spin_orbit_eV_per_atom": -0.289, "band_gap_with_spin_orbit_eV": 0.0, "states_at_fermi_level_with_spin_orbit_per_eV_per_atom": 0.38, "dimensions_of_bonding": 3, "is_polar": false, "nearest_neighbours_Å": {"Ni–Ni": 2.6, "Hf–Ni": 2.61, "Ni–Te": 2.61}, "neighbours": {"Hf": "12 Ni at 2.61 Å [cuboctahedron]", "Ni1": "4 Te at 2.61 Å and 8 Ni at 2.65 Å", "Ni2": "4 Hf at 2.61 Å and 8 Ni at 2.61 Å [cuboctahedron]", "Ni3": "8 Ni (4 at 2.60 and 4 at 2.61 Å) and 4 Hf at 2.61 Å [cuboctahedron]", "Ni4": "8 Ni (2 at 2.60, 4 at 2.61 and 2 at 2.65 Å), 2 Hf at 2.61 Å and 2 Te at 2.65 Å", "Te": "12 Ni (4 at 2.61 and 8 at 2.65 Å) [TeNi₁₂ cuboctahedron]"}, "shortest_distances_of_other_pairs_Å": {"Hf–Hf": 3.68}, "lowest_mixture_of_other_formulas": [{"formula": "HfNi3", "space_group": "P6_3/mmc", "share_of_atoms": 0.5, "formation_energy_eV_per_atom": -0.501}, {"formula": "Ni", "share_of_atoms": 0.333}, {"formula": "NiHfTe2", "space_group": "P3m1", "share_of_atoms": 0.167, "formation_energy_eV_per_atom": -0.825, "structure_is_from": "our own calculations"}], "energy_above_that_mixture_meV_per_atom": 100}, "notes_on_the_results": {"notes": ["Through its 4 Te, Ni1 shares edges with 12 Ni, and corners with 20 Ni (Ni–Te–Ni 120 to 180°). Through its 2 Te, Ni4 shares edges with 3 Ni, and corners with 16 Ni (Ni–Te–Ni 59 to 180°). That count leaves out Hf.", "The formation energy is relative to hcp Hf, ferromagnetic fcc Ni and trigonal Te.", "DFT often gives a metal weak moments that the real one lacks, so this one's may not be real."]}, "run_times": {"relaxation_and_ground_state": ["The learned potential PET-OMat, first guess at the structure, which DFT may not use (12 atoms): 8 s on 4 vCPUs (AMD EPYC).", "r²SCAN single point, 6 runs (12 atoms): from 13 s (196 k-points, light settings) to 39 s (432 k-points, spin-polarised, light settings) on 4 vCPUs (Intel Xeon), summing to 2.4 min.", "r²SCAN single point, 11 runs (spin-polarised): from 10 s (24 atoms, 98 k-points, light settings) to 2.2 min (24 atoms, 128 k-points, light settings) on 16 vCPUs, summing to 10 min.", "r²SCAN relaxation (12 atoms, 256 k-points, spin-polarised, 5 steps): 27 s on 16 vCPUs (Intel Xeon).", "r²SCAN single point with band energies (24 atoms, 392 k-points, bands at 96 k-points, spin-polarised): 2.1 min on 16 vCPUs (Intel Xeon).", "r²SCAN single point with density of states (24 atoms, 98 k-points, 784-point k-mesh for the density of states, spin-polarised): 33 s on 16 vCPUs (AMD EPYC).", "r²SCAN+SOC single point with density of states (24 atoms, 98 k-points, 784-point k-mesh for the density of states): 3.9 min on 16 vCPUs (Intel Xeon).", "Together these used 4.8 vCPU-hours."]}}